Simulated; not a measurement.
{"formula": "YRhB4", "space_group": "Pbam", "property": "pair of antisites", "of": {"defect": "B and Rh on each other's sites", "charge": 0}, "method": {"name": "r²SCAN supercell, relaxed in a fixed cell", "program": "dft", "known_error": "It wasn't checked against measurement; in our tests larger cells changed it by up to 0.52 eV, and may change it by more where the two atoms aren't neighbours or leave their sites."}, "notes": ["Two nearby atoms of unlike elements, from among B, Rh and Y, were exchanged in a supercell of 96 atoms that repeats every 9.3 Å, and all atoms were relaxed in the fixed cell.", "An element's sites are numbered in the order in which the structure lists them.", "The remaining notes are on the crystal's structure and ground state.", "A real form can lie above another if it is made at high pressure or temperature. DFT can also misrank two forms, as r²SCAN puts rutile above anatase, and hcp Co above bcc."], "values": {"energy_to_exchange_two_nearby_atoms_eV": 2.83}, "structure": {"cell": {"a": 5.954, "b": 11.547, "c": 3.557}, "sites": [["Y", "4g", 0.131, 0.1489, 0], ["Rh", "4g", 0.142, 0.4057, 0], ["B", "4h", 0.0224, 0.6922, 0.5], ["B", "4h", 0.112, 0.5467, 0.5], ["B", "4h", 0.1368, 0.9692, 0.5], ["B", "4h", 0.2109, 0.8132, 0.5]], "relaxed_in": "r²SCAN", "starting_structure": "a calculated one from the Materials Project"}, "ground_state": {"method": "r²SCAN", "program": "dft", "energy_above_hull_meV_per_atom": 7, "magnetic_order": "none"}, "notes_on_the_results": {"notes": ["The cheapest pair that stays exchanged is B4–Rh (2.25 Å), whose exchange takes 2.83 eV.", "The mean distance to the atoms that were nearest to each site goes from 1.83 to 2.14 Å with Rh on B4's site (3 B, which end at 2.01 to 2.40 Å) and from 2.34 to 2.43 Å with B on Rh's site (9 B and 1 Rh, which end at 1.72 to 3.32 Å). Those atoms are each site's nearest before the swap, and needn't be so afterwards. The distances that shorten by 0.4 Å or more, to under 3.6 Å, are 3 B–B from 2.30 to 1.78 Å, 2 B–Rh from 2.89 to 2.41 Å, 2 B–B from 2.41 to 1.95 Å, 1 B–Rh from 3.56 to 2.87 Å, 2 B–Rh from 4.01 to 3.43 Å and 1 B–B from 3.64 to 3.22 Å. In all, 1 B and 1 Rh move by 0.8 Å.", "The final run's finer k-points raised the swap's energy by 0.09 eV, which is included. A learned potential (PET-OMat) gave DFT its first guesses, and found no other low minimum by pushing the atoms around this pair, leaving aside any in which it goes back. Also relaxed: B1–Rh (2.32 Å), 0.70 eV higher; B3–Rh (2.33 Å), 0.77 eV higher; B2–Rh (2.40 Å), 2.39 eV higher; B2–Rh (2.42 Å), 2.55 eV higher; B2–Rh (4.74 Å), 2.68 eV higher; B2–Rh (4.82 Å), 2.88 eV higher. Part of that comparison is only on the relaxation's coarser k-points. B1–Y (2.77 Å), B4–Y (2.74 Å), B2–Y (2.63 Å), B4–Y (2.77 Å), B3–Y (2.75 Å), B1–Y (2.71 Å) and B3–Y (2.73 Å) don't count, since on relaxing one of the two atoms goes back to its own site. Further pairs were relaxed only with that potential, which puts Rh–Y (2.97 Å), Rh–Y (2.98 Å), Rh–Y (3.11 Å) and 10 more higher, though it can misrank them.", "The remaining notes are on the crystal's structure and ground state.", "The crystal lies 7 meV per atom above another structure of this formula, one built by analogy with a form of YNiB₄, in space group I4/mmm."]}, "run_times": {"this_property": ["The learned potential PET-OMat, relaxations of a supercell with an antisite pair, 2 runs (96 atoms): 1.8 min (16 defect positions) and 1.9 min (11 defect positions) on 16 vCPUs (AMD EPYC).", "r²SCAN relaxation in a fixed cell, 16 runs (96 atoms, 16 k-points): from 55 s (7 steps) to 3.0 min (19 steps) on 16 vCPUs (AMD EPYC), summing to 28 min.", "r²SCAN single point, 31 runs: from 23 s (24 atoms, 600 k-points) to 5.0 min (96 atoms, 150 k-points) on 16 vCPUs (AMD EPYC), summing to 45 min.", "r²SCAN single point (24 atoms, 64 k-points): 12 s on 4 vCPUs (AMD EPYC).", "Together these used 21 vCPU-hours.", "Its runs, timed or not, include those on the perfect crystal."]}}